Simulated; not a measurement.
{"formula": "Sc3RuC4", "space_group": "Immm", "property": "orbital make-up of the electronic states", "method": {"name": "r²SCAN, with Löwdin's projections of the states", "program": "our DFT code", "known_error": "In our tests on 61 crystals, our DFT code and VASP agreed within 0.05 eV on a centre and 1 point on a share nine times in ten, but another choice of orbitals often changes a share by 10 to 60% of itself, and typically moves a centre by 0.1 eV, or by 0.3 for an early metal's d and 0.7 for a metal's p."}, "notes": ["Our DFT code projects the states on free atoms' orbitals, made orthogonal by Löwdin's method, and our own script averages over energy, so counts and shares are approximate.", "A shell's centre is the mean energy of the middle 80% of its filled states, over all its element's atoms, and its marks are the means around their 10% and 90% points. Its count includes its share of the bonds, so a formally empty shell has one too.", "Energies are from the Fermi level, and states are counted down to −12 eV, or −17 for Sc 3d and C 2p. A shell may have gaps between its marks, so its centre is a mean and needn't be a level. Weight in a distant band can pull a mark far out, and the centre too.", "Densities of states are of both spins, and are converged to about 5%, except beside narrow peaks and in dips. Those at the Fermi level are averaged over about 0.1 eV, so beside a steep edge they take in its tail.", "The rest of the states lies in shells that aren't named, such as most elements' outer s, or in no orbital, as between the atoms. Most metals' empty p shells aren't projected on, so their neighbours' counts and shares take in part of that weight.", "The d shell of Sc is wide enough to take in part of the neighbours' states, so its weight in the filled states and at the Fermi level can be too high."], "values": {"filled_shells": {"Sc 3d": {"electrons_per_atom": 1.8, "centre_eV": -3.25, "lower_mark_eV": -9.0, "upper_mark_eV": -0.7}, "Ru 4d": {"electrons_per_atom": 7.1, "centre_eV": -2.95, "lower_mark_eV": -6.0, "upper_mark_eV": -1.1}, "C 2p": {"electrons_per_atom": 3.3, "centre_eV": -4.75, "lower_mark_eV": -9.3, "upper_mark_eV": -1.4}}, "states_at_the_fermi_level_per_eV_per_atom": 0.32, "mean_states_per_eV_per_atom_in_ranges_from_the_fermi_level": {"−1.5 to 0 eV": 0.4, "−0.3 to 0 eV": 0.25, "0 to 0.3 eV": 0.38, "0 to 1.5 eV": 0.36}, "shares_at_the_fermi_level_percent": {"C 2p": 36, "Sc 3d": 32, "Ru 4d": 27, "the rest": 5}, "states_at_the_fermi_level_per_eV_per_atom_of_its_element": {"Sc 3d": 0.28, "Ru 4d": 0.68, "C 2p": 0.23}}, "structure": {"cell": {"a": 3.31, "b": 4.496, "c": 12.367}, "sites": [["Sc", "2a", 0, 0, 0], ["Sc", "4j", 0.5, 0, 0.3106], ["Ru", "2c", 0.5, 0.5, 0], ["C", "8l", 0, 0.3416, 0.3705]], "relaxed_in": "r²SCAN", "starting_structure": "a measured one from the Crystallography Open Database"}, "ground_state": {"method": "r²SCAN", "program": "our DFT code", "energy_above_hull_meV_per_atom": 0, "magnetic_order": "none"}, "notes_on_the_results": {"notes": ["Within 1.5 eV of the Fermi level the density of states, per eV and atom and averaged over about 0.1 eV, is highest (0.69) at −1.40 eV. Within 1.5 eV of the Fermi level it is lowest (0.15) at −0.35 eV."]}, "run_times": {"this_property": ["Our DFT code, r²SCAN single point with density of states (8 atoms, 11×11×11 k-mesh, 21×21×21 k-mesh for the density of states): 39 s on 16 vCPUs (Intel Xeon)."]}}